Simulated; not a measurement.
{"formula": "CsV(SO4)2", "space_group": "P-3", "property": "surface energy and band edges", "of": {"face": "(0 0 0 1)", "termination": "half a plane of Cs, with O at 1.29 Å beneath it as cut"}, "method": {"name": "r²SCAN+U (U = 1 eV on V) on a slab, with HSE06 for the band edges that are marked so", "program": "dft", "known_error": "Magnets with a gap are untested, and on ten faces of other crystals ionisation energies were on average 0.8 eV too low in r²SCAN and 0.4 eV off in HSE06, and up to 1.7 and 1.1 too low. No slab in those tests had a U."}, "notes": ["The slab was started in the crystal's magnetic order, and no other was tried at the face.", "The moments are sizes, for each element's outermost atoms, however deep those lie. Each is within a sphere whose radius is about 0.4 of its atom's shortest bond, so a change in that bond at the face changes the value by that alone.", "The cut leaves half of one plane on each side, and a face that ends in a whole plane can have very different values.", "The cut breaks 28.9 Cs–O (3.11 to 3.63 Å) bonds per nm², for the two new faces together.", "In the slab's middle, the orbitals that have a U started from the crystal's own filling. Near its faces they went on from a thinner slab's, which had started from that too. The free atoms were slightly shaken. The outer ions' other fillings weren't searched, and one may lie lower.", "The slab is bare and stoichiometric. A learned potential (PET-OMat) chose its cut and starting positions, from which r²SCAN+U relaxed it, with its middle held. A reconstruction may have been missed.", "The remaining notes are on the crystal's structure and ground state.", "In our tests on oxides, the gap in r²SCAN with a U missed measured ones by 0.5 eV on average, and was about as often too wide as too narrow.", "r²SCAN+U can choose the wrong magnetic order, or give one to a crystal that really has none."], "caution": "Some of these results are doubtful; see the notes after them.", "structure": {"cell": {"a": 4.898, "c": 8.845}, "sites": [["Cs", "1a", 0, 0, 0], ["V", "1b", 0, 0, 0.5], ["S", "2d", "1/3", "2/3", 0.3102], ["O", "2d", "1/3", "2/3", 0.1459], ["O", "6g", 0.0713, 0.3614, 0.3666]], "relaxed_in": "r²SCAN+U (U = 1 eV on V)", "starting_structure": "a calculated one from the Materials Project", "slab": {"atoms": 72, "thickness_A": 26.5, "surface_cell": {"a": 4.9, "b": 8.48, "gamma": 90.0}}}, "values": {"surface_energy_J_per_m2": 0.29, "ionisation_energy_eV": 4.1, "electron_affinity_eV": 2.53, "ionisation_energy_hse06_eV": 5.12, "electron_affinity_hse06_eV": 1.89, "gap_at_face_eV": 1.57, "tensile_surface_stress_averaged_over_directions_N_per_m": 0.0, "outer_atoms_move_out_from_slab_middle_A": {"Cs": -0.46}, "moment_within_spheres_of_topmost_atoms_μB": {"V": 1.56}, "their_moment_within_spheres_in_the_crystal_μB": {"V": 1.58}}, "ground_state": {"method": "r²SCAN+U", "program": "dft", "energy_above_hull_meV_per_atom": 0, "magnetic_order": "ferromagnetic", "kind_of_order_is_decided_in_this_method": false}, "notes_on_the_results": {"notes": ["In HSE06 the crystal and the slab may have their open shells in different states, so its band edges are less sure.", "The remaining notes are on the crystal's structure and ground state.", "The magnetic order is undecided, since the lowest states are too close to rank with confidence."]}, "run_times": {"this_property": ["The learned potential PET-OMat, first guess at the structure, which DFT may not use (12 atoms): 11 s on 4 vCPUs (AMD EPYC).", "The learned potential PET-OMat, screening and relaxations of candidate slabs, 4 runs: from 2.4 min (at most 96 atoms, 1 face) to 8.4 min (at most 96 atoms, 12 faces) on 16 vCPUs (AMD EPYC), summing to 20 min.", "r²SCAN+U relaxation in a fixed cell, 8 runs (spin-polarised): from 24 s (12 atoms, 90 k-points, 6 steps) to 6.6 min (72 atoms, 4 k-points, cell with vacuum, 16 steps) on 16 vCPUs (AMD EPYC), summing to 17 min.", "r²SCAN+U single point, 9 runs (spin-polarised): from 11 s (24 atoms, 42 k-points) to 91 s (60 atoms, 15 k-points, cell with vacuum) on 16 vCPUs (AMD EPYC), summing to 6.8 min.", "r²SCAN+U single point (12 atoms, 90 k-points, spin-polarised): 24 s on 4 vCPUs (AMD EPYC).", "r²SCAN+U single point with band energies, 2 runs (15 k-points, bands at 29 k-points, spin-polarised, cell with vacuum): 2.8 min (60 atoms) and 3.6 min (72 atoms) on 16 vCPUs (AMD EPYC).", "r²SCAN+U single point with band energies (12 atoms, 48 k-points, bands at 1 k-point, spin-polarised): 10 s on 4 vCPUs (AMD EPYC).", "HSE06 single point with band energies (12 atoms, 48 k-points, bands at 1 k-point, spin-polarised): 17 s on 16 vCPUs (AMD EPYC).", "HSE06 single point, 2 runs (6 k-points, spin-polarised, cell with vacuum): 25 min (36 atoms) and 64 min (48 atoms) on 16 vCPUs (AMD EPYC).", "Together these used 37 vCPU-hours.", "These runs were for 3 cuts of its faces together."]}}